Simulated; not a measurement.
{"formula": "SrSbAsO6", "space_group": "P312", "property": "effective masses", "method": {"name": "r²SCAN without spin–orbit coupling or phonons, as the bare bands' conductivity masses, averaged over each edge's carriers at 300 K", "program": "The DFT code and BoltzTraP2 26.3.1", "known_error": "We have no test on bands as narrow as its holes', whose masses depend strongly on the functional, and whose real carriers often hop as small polarons, while in our tests the electrons' masses of 12 semiconductors were 8% off HSE06's."}, "notes": ["A carrier's mass is the harmonic mean over directions.", "The distance to the next band is the least at one k-point, among the states within 0.1 eV of the edge.", "Coordinates of k are in the reciprocal axes of the conventional cell.", "The remaining notes are on the crystal's structure and ground state.", "The gap in r²SCAN is typically 20 to 30% too narrow, by our tests."], "values": {"electron_mass_mₑ": 0.45, "electron_masses_by_direction_mₑ": {"in the ab plane": 0.4, "along c": 0.59}, "electron_density_of_states_mass_mₑ": 0.44, "effective_density_of_conduction_states_at_300_K_per_cm3": 7.4e+18, "conduction_bottom_at": "Γ", "distance_to_the_next_conduction_band_eV": 2.34, "hole_mass_mₑ": 7.2, "hole_masses_by_direction_mₑ": {"in the ab plane": 8.5, "along c": 5.5}, "hole_density_of_states_mass_mₑ": 13, "effective_density_of_valence_states_at_300_K_per_cm3": 1.2e+21, "valence_top_at": "near k = (0.34, 0.31, 0.23)", "distance_to_the_next_valence_band_eV": 0.04}, "structure": {"cell": {"a": 5.088, "c": 5.422}, "sites": [["Sr", "1a", 0, 0, 0], ["Sb", "1d", "1/3", "2/3", 0.5], ["As", "1f", "2/3", "1/3", 0.5], ["O", "6l", 0.3896, 0.0204, 0.3031]], "relaxed_in": "r²SCAN", "starting_structure": "a calculated one from the Alexandria database"}, "ground_state": {"method": "r²SCAN", "program": "dft", "energy_above_hull_meV_per_atom": 17, "magnetic_order": "none"}, "run_times": {"this_property": ["r²SCAN single point with band energies, 3 runs (9 atoms, 81 k-points): from 7 s (bands at 1 k-point) to 12 s (bands at 40 k-points) on 4 vCPUs (AMD EPYC), summing to 30 s.", "r²SCAN single point with band energies, 3 runs (9 atoms, 81 k-points): from 9 s to 15 s (both of those: bands at 320 k-points) on 16 vCPUs (AMD EPYC), summing to 34 s.", "BoltzTraP2, band interpolation and Boltzmann transport (9 atoms, 4 bands, 341 irreducible k-points): 10 s on 4 vCPUs (AMD EPYC).", "Together these used 12 vCPU-minutes."]}}